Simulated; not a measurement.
{"formula": "C8H18Cl3O5Pr", "space_group": "P-1", "property": "orbital make-up of the electronic states", "method": {"name": "r²SCAN+rVV10, with Löwdin's projections of the states", "program": "our DFT code", "known_error": "In our tests on 61 crystals, our DFT code and VASP agreed within 0.05 eV on a centre and 1 point on a share nine times in ten, but another choice of orbitals often changes a share by 10 to 60% of itself, and typically moves a centre by 0.1 eV, or by 0.3 for an early metal's d and 0.7 for a metal's p."}, "notes": ["Our DFT code projects the states on free atoms' orbitals, made orthogonal by Löwdin's method, and our own script averages over energy, so counts and shares are approximate.", "A shell's centre is the mean energy of the middle 80% of its filled states, over all its element's atoms, and its marks are the means around their 10% and 90% points. Its count includes its share of the bonds, so a formally empty shell has one too.", "What a shell has below the lowest energy that is counted, as in the 2s bands of N, O and F, is left out, so its count can be short.", "Energies are from the valence-band top, and states are counted down to −12 eV. A shell may have gaps between its marks, so its centre is a mean and needn't be a level. Weight in a distant band can pull a mark far out, and the centre too.", "The shares of the highest filled and the lowest empty state are means over any states that are degenerate with them. Those within 0.3 eV can differ, since a flatter band nearby can outweigh that state.", "The rest of the states lies in shells that aren't named, such as most elements' outer s, or in no orbital, as between the atoms. Most metals' empty p shells aren't projected on, so their neighbours' counts and shares take in part of that weight.", "The d shell of Pr is wide enough to take in part of the neighbours' states, so its weight in the filled states can be too high.", "The remaining notes are on the crystal's structure and ground state.", "Pr is calculated as trivalent, with its 4f electrons held in the core, so their moment and levels are left out. Its PAW file is pslibrary's, regenerated with an added f projector that was set by agreement with VASP.", "Pr's filled 4f level can really lie above the anions' bands, and narrow the gap greatly.", "The gap in r²SCAN+rVV10 is usually too narrow, unless a real 4f level lies inside it."], "values": {"filled_shells": {"Pr 5d": {"electrons_per_atom": 1.2, "centre_eV": -2.18, "lower_mark_eV": -5.4, "upper_mark_eV": -0.8}, "H 1s": {"electrons_per_atom": 0.7, "centre_eV": -4.9, "lower_mark_eV": -9.6, "upper_mark_eV": -1.2}, "C 2p": {"electrons_per_atom": 2.7, "centre_eV": -5.02, "lower_mark_eV": -8.2, "upper_mark_eV": -2.1}, "O 2p": {"electrons_per_atom": 4.5, "centre_eV": -3.87, "lower_mark_eV": -8.2, "upper_mark_eV": -0.7}, "Cl 3p": {"electrons_per_atom": 5.6, "centre_eV": -0.85, "lower_mark_eV": -1.9, "upper_mark_eV": -0.2}}, "shares_within_0.3_eV_of_the_valence_band_top_percent": {"Cl 3p": 73, "O 2p": 15, "C 2p": 6, "H 1s": 4, "Pr 5d": 1, "the rest": 1}, "shares_within_0.3_eV_of_the_conduction_band_bottom_percent": {"Pr 5d": 79, "Cl 3p": 4, "C 2p": 3, "H 1s": 3, "O 2p": 2, "the rest": 9}, "shares_of_the_highest_filled_state_percent": {"Cl 3p": 68, "O 2p": 19, "C 2p": 7, "H 1s": 5, "the rest": 1}, "shares_of_the_lowest_empty_state_percent": {"Pr 5d": 82, "Cl 3p": 4, "C 2p": 3, "H 1s": 3, "O 2p": 2, "the rest": 6}}, "structure": {"cell": {"a": 8.384, "b": 9.32, "c": 9.5, "alpha": 86.28, "beta": 72.52, "gamma": 78.02}, "sites": [["Pr", "2i", 0.0067, 0.2973, 0.1655], ["H", "2i", -0.0011, 0.8931, 0.4517], ["H", "2i", 0.1092, 0.74, 0.3368], ["H", "2i", 0.1326, 0.3758, 0.5795], ["H", "2i", 0.1448, 0.0647, 0.8119], ["H", "2i", 0.1583, 0.8848, 0.0125], ["H", "2i", 0.1965, 0.5105, 0.3392], ["H", "2i", 0.2337, 0.2072, 0.4836], ["H", "2i", 0.264, 0.3556, 0.8717], ["H", "2i", 0.3036, 0.8744, 0.4028], ["H", "2i", 0.3303, 0.6899, 0.4721], ["H", "2i", 0.3394, 1, 0.8554], ["H", "2i", 0.3699, 0.9825, 0.5845], ["H", "2i", 0.3864, 0.4041, 0.3672], ["H", "2i", 0.3875, 0.4706, 0.0707], ["H", "2i", 0.427, 0.8075, 0.6645], ["H", "2i", 0.4717, 0.1437, 0.9966], ["H", "2i", 0.4562, 0.6652, 0.8765], ["H", "2i", 0.4715, 0.7135, 0.1297], ["C", "2i", 0.0815, 0.7847, 0.4471], ["C", "2i", 0.1624, 0.3189, 0.475], ["C", "2i", 0.2421, 0.7958, 0.4799], ["C", "2i", 0.243, 0.9676, 0.8152], ["C", "2i", 0.2643, 0.3987, 0.3504], ["C", "2i", 0.322, 0.9001, 0.6651], ["C", "2i", 0.4232, 0.3546, 0.0963], ["C", "2i", 0.4345, 0.2592, 0.9707], ["O", "2i", 0.0078, 0.3083, 0.4439], ["O", "2i", 0.168, 0.8588, 0.9111], ["O", "2i", 0.1908, 0.8504, 0.6274], ["O", "2i", 0.2709, 0.2775, 0.9461], ["O", "2i", 0.2905, 0.3173, 0.2199], ["Cl", "2i", 0.0683, 0.6012, 0.1094], ["Cl", "2i", 0.192, 0.0105, 0.1752], ["Cl", "2i", 0.313, 0.5152, 0.7103]], "relaxed_in": "r²SCAN+rVV10", "starting_structure": "a measured one from the Crystallography Open Database"}, "ground_state": {"method": "r²SCAN+rVV10", "program": "our DFT code", "energy_above_hull_meV_per_atom": 167, "magnetic_order_without_4f_moments": "none"}, "run_times": {"this_property": ["Our DFT code, r²SCAN+rVV10 single point with density of states (70 atoms, 36 k-points, 252-point k-mesh for the density of states): 4.2 min on 16 vCPUs (Intel Xeon)."]}}